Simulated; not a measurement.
{"formula": "CuGePS", "space_group": "R3m", "property": "surface energy and work function", "of": {"face": "(1 0 -1 1)", "terminations": ["half a plane of S, with Cu at 1.19 Å beneath it as cut", "half a plane of S, with Ge at 0.38 Å beneath it as cut"]}, "method": {"name": "r²SCAN on a slab", "program": "dft", "known_error": "In our r²SCAN tests, work functions were 0.2 eV too low on average and up to 0.7 (37 faces of 16 crystals), and five elements' mean surface energies within 21% of measurement; compounds' are untested."}, "notes": ["The surface stress is rough: in our test on one face of a metal, it went from 0.8 to 1.9 N/m with the mesh and the thickness.", "The cut leaves half of one plane on each side, and a face that ends in a whole plane can have very different values.", "The cut breaks 6.4 Cu–S (2.28 Å), 4.3 Ge–P (2.38 Å) and 2.1 Ge–S (2.21 Å) bonds per nm², for the two new faces together.", "The slab's two sides differ, so its energy and stress are their means, and any pair of numbers is in the order of the terminations.", "The slab is bare and stoichiometric. A learned potential (PET-OMat) chose its cut and starting positions, from which r²SCAN relaxed it, with its middle held. A reconstruction may have been missed, and no other thickness was tried.", "The remaining notes are on the crystal's structure and ground state.", "r²SCAN puts Cu's and Ag's filled d levels too high, so such a compound's gap is typically 0.6 to 1.1 eV too narrow, and can close."], "caution": "Some of these results are doubtful; see the notes after them.", "structure": {"cell": {"a": 3.747, "c": 18.463}, "sites": [["Cu", "3a", 0, 0, 0], ["Ge", "3a", 0, 0, 0.4928], ["P", "3a", 0, 0, 0.8798], ["S", "3a", 0, 0, 0.3731]], "relaxed_in": "r²SCAN", "starting_structure": "a calculated one, made by putting other elements into a structure from the Materials Project or the Crystallography Open Database and relaxing it with the learned potential PET-OMat", "slab": {"atoms": 40, "thickness_A": 16.0, "surface_cell": {"a": 6.52, "b": 7.49, "gamma": 73.3}}}, "values": {"mean_surface_energy_J_per_m2": 0.91, "work_function_eV": [5.59, 4.64], "mean_tensile_surface_stress_averaged_over_directions_N_per_m": 2.1, "outer_atoms_move_out_from_slab_middle_A": [{"S": -0.34}, {"S": 0.18}]}, "ground_state": {"method": "r²SCAN", "program": "dft", "energy_above_hull_meV_per_atom": 0, "magnetic_order": "none"}, "notes_on_the_results": {"notes": ["Relaxing forms new P–S bonds of 2.17 Å.", "It moves S atoms by up to 1.3 Å, so the values are of a face that has rearranged, and may no longer end as it was cut.", "Another cut of this face gives 0.93 J/m², as the mean of its two sides."]}, "run_times": {"this_property": ["The learned potential PET-OMat, first guess at the structure, which DFT may not use (4 atoms): 8 s on 4 vCPUs (AMD EPYC).", "The learned potential PET-OMat, screening and relaxations of candidate slabs, 3 runs (at most 112 atoms): from 39 s (1 face) to 95 s (12 faces) on 16 vCPUs (Intel Xeon), summing to 3.2 min.", "r²SCAN relaxation in a fixed cell, 3 runs (cell with vacuum): from 9 s (12 atoms, 100 k-points, 5 steps) to 2.5 min (40 atoms, 30 k-points, 9 steps) on 16 vCPUs (AMD EPYC), summing to 3.4 min.", "r²SCAN relaxation in a fixed cell (20 atoms, 60 k-points, cell with vacuum, 5 steps): 5 s on one H100 GPU.", "r²SCAN single point, 5 runs: from 18 s (12 atoms, 225 k-points, cell with vacuum) to 91 s (20 atoms, 135 k-points, cell with vacuum) on 4 vCPUs, summing to 4.6 min.", "r²SCAN single point, 3 runs: from 43 s (8 atoms, 1,512 k-points) to 2.0 min (40 atoms, 72 k-points, cell with vacuum) on 16 vCPUs (AMD EPYC), summing to 3.7 min.", "Together these used 3.1 vCPU-hours and 5 s of an H100.", "These runs were for 4 cuts of its faces together."]}}